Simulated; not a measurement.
{"formula": "CaCu6Al6", "space_group": "Immm", "property": "relaxed structure and formation energy", "method": {"name": "r²SCAN", "program": "dft", "known_error": "On alloys and other crystals with few anions or none in our tests, it missed measured formation enthalpies by 0.05 eV per atom and volumes by 1.5% on average. Its competing phases and elements may have used any of our builds. Put on one zero, their energies agreed within 0.13 meV per atom in nine of ten, but about one magnetic run in fifty ended in another state."}, "notes": ["A learned potential took the relaxation's first steps, and DFT finished it. No distortion of lower symmetry was looked for, except any that an order of spins or orbitals brings, so the crystal may be unstable against one.", "The hull is built from a list of measured and predicted phases of these elements, in the same method. Most of those were relaxed by a learned potential and then loosely by DFT, which in a few left the potential's cell as it was.", "In our tests the cohesive energies of 22 transition metals missed by 0.4 eV per atom on average, and a compound carries its elements' errors in proportion.", "The states at the Fermi level are averaged over about 0.1 eV.", "A label such as Cu1 counts that element's sites, in the structure's order.", "The formation energy is relative to fcc Ca, fcc Cu and fcc Al.", "Our list of phases has no other structure of this formula, so none was compared."], "values": {"formation_energy_eV_per_atom": -0.314, "energy_above_hull_meV_per_atom": 12, "cohesive_energy_eV_per_atom": 3.93, "band_gap_eV": 0.0, "states_at_fermi_level_per_eV_per_atom": 0.28, "unenhanced_sommerfeld_coefficient_mJ_per_K2_per_mol_of_atoms": 0.65, "density_g_per_cm3": 5.19, "volume_Å3_per_atom": 14.35, "magnetic_order": "none", "dimensions_of_bonding": 3, "is_polar": false, "nearest_neighbours_Å": {"Cu–Cu": 2.5, "Cu–Al": 2.51, "Al–Al": 2.61, "Ca–Al": 2.98}, "neighbours": {"Ca": "8 Al (2 at 2.98, 2 at 3.04 and 4 at 3.07 Å) and 12 Cu (4 at 3.20 and 8 at 3.30 Å)", "Cu1": "4 Cu at 2.51 Å, 6 Al (2 at 2.64, 2 at 2.67 and 2 at 2.69 Å) and 2 Ca at 3.20 Å [distorted icosahedron]", "Cu2": "4 Cu (2 at 2.50 and 2 at 2.51 Å), 6 Al (2 at 2.51, 2 at 2.63 and 2 at 2.64 Å) and 2 Ca at 3.30 Å [icosahedron]", "Al1": "7 Al (1 at 2.62, 2 at 2.89 and 4 at 3.11 Å), 6 Cu (4 at 2.64 and 2 at 2.69 Å) and 1 Ca at 2.98 Å", "Al2": "7 Al (1 at 2.61, 2 at 2.81 and 4 at 3.11 Å), 6 Cu (4 at 2.63 and 2 at 2.64 Å) and 1 Ca at 3.04 Å", "Al3": "6 Cu (4 at 2.51 and 2 at 2.67 Å), 4 Al (2 at 2.81 and 2 at 2.89 Å) and 2 Ca at 3.07 Å [distorted icosahedron]"}, "lowest_mixture_of_other_formulas": [{"formula": "CaCu6Al5", "space_group": "Fddd", "share_of_atoms": 0.791, "formation_energy_eV_per_atom": -0.342, "structure_is_by_analogy": true}, {"formula": "CaCu4Al8", "space_group": "I4/mmm", "share_of_atoms": 0.143, "formation_energy_eV_per_atom": -0.288, "structure_is_from": "the Materials Project"}, {"formula": "CuAl2", "space_group": "Fm-3m", "share_of_atoms": 0.066, "formation_energy_eV_per_atom": -0.211, "structure_is_from": "the Materials Project"}], "energy_above_that_mixture_meV_per_atom": 12}, "structure": {"cell": {"a": 5.004, "b": 8.57, "c": 8.699}, "sites": [["Ca", "2a", 0, 0, 0], ["Cu", "4h", 0, 0.2675, 0.5], ["Cu", "8k", 0.25, 0.25, 0.25], ["Al", "4g", 0, 0.3472, 0], ["Al", "4i", 0, 0, 0.3498], ["Al", "4j", 0.5, 0, 0.204]], "relaxed_in": "r²SCAN", "before_relaxation": {"source": "a calculated one from the Alexandria database", "space_group": "Immm", "cell": {"a": 5.093, "b": 8.622, "c": 8.757}, "sites": [["Ca", "2a", 0, 0, 0], ["Cu", "4h", 0, 0.2682, 0.5], ["Cu", "8k", 0.25, 0.25, 0.25], ["Al", "4g", 0, 0.3472, 0], ["Al", "4i", 0, 0, 0.35], ["Al", "4j", 0.5, 0, 0.2035]]}}, "notes_on_the_results": {"notes": ["The relaxed crystal is itself among the listed phases, one from Alexandria.", "No lower state came from starting with parallel spins."]}, "run_times": {"relaxation_and_ground_state": ["The learned potential PET-MAD, first guess at the structure, which DFT may not use (13 atoms): 8 s on 4 vCPUs (AMD EPYC).", "r²SCAN single point, 4 runs (13 atoms): from 10 s (45 k-points, spin-polarised) to 18 s (160 k-points, spin-polarised, light settings) on 4 vCPUs (AMD EPYC), summing to 55 s.", "r²SCAN single point (13 atoms, 500 k-points): 11 s on 16 vCPUs (AMD EPYC).", "r²SCAN relaxation (13 atoms, 256 k-points, 5 steps): 12 s on 16 vCPUs (AMD EPYC).", "r²SCAN single point with band energies (13 atoms, 256 k-points, bands at 228 k-points): 16 s on 16 vCPUs (AMD EPYC).", "Together these used 15 vCPU-minutes."]}}